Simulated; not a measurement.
{"material": "Im-3m V(110) on Fm-3m NiSi₂(111)", "family": "joints between two conductors", "design": {"substrate": "NiSi2", "film": "V", "fit": 1}, "method": "One abrupt interface between two stoichiometric slabs in vacuum, at 0 K, with the film strained to the substrate. Indices are on the axes of each space group's standard setting. Each crystal was relaxed beforehand in r²SCAN+rVV10 in VASP. The learned potential PET-MAD ranked its faces and endings, and with D3 chose the arrangement, and but for magnetic metals and some other magnets set the film's thinning and inner displacements and each slab's far face, which DFT holds as they are. r²SCAN+rVV10 in our DFT code (PAW, 480 eV, dipole correction) relaxed up to 6 Å on each side of the interface, and the same atoms of each slab alone, for up to three pairs of endings. The values are those of the pair with the highest work of separation less the cost of its two cuts, which is the potential's less what the bare slabs gain in DFT.", "check_against_measurements": {"summary": "The works were compared with published values for 30 pairs. The 6 pairs of solid elements, whose values rest on estimated surface energies, were 0.27 J/m² off (root mean square), but the 24 of a metal on a carbide, nitride or boride, mostly measured as liquid drops and then raised by 28% (the median by which the solid metals' calculated surface energies exceed their liquids' measured surface tensions), were 1.3 J/m² too high on average, and their differences hardly beat predicting none (1.15 against 1.26 J/m²). The work functions of 41 faces, nearly all of elements, were 0.31 eV off, and 0.11 eV too low on average. Works between other compounds, and the distance, are unchecked. About a fifth of the library was added after this comparison: most of its magnets, ordered alloys and semimetals, every crystal of over 24 atoms, and those with Pr, Nd or a noble gas.", "properties": {"work of separation": {"bar": "missed, with an error in a change of 1.18 J/m², against a bar of 0.45 and 1.44 for predicting no change", "least_change_taken_as_resolved": "1.45 J/m²"}, "contact potential": {"bar": "missed, with an error in a change of 0.41 eV, against a bar of 0.30 and 0.82 for predicting no change", "least_change_taken_as_resolved": "0.45 eV"}}}, "warnings": ["V is taken to have no magnetic order, and so has no spin here, whether or not r²SCAN would give it a moment.", "Nothing tests how far the two crystals would react in time, or whether this interface could be grown. Other faces, endings or oxygen contents can give very different values."], "substrate": {"formula": "NiSi2", "space_group": "Fm-3m", "lattice_lengths_A": [5.375, 5.375, 5.375], "face": "(111)", "cells_in_the_ending": 1, "outer_planes_before_relaxing": "Si, Ni at 0.8 Å, Si at 1.6 Å", "on_the_relaxed_bare_face": "each element's outermost atom lies at a depth of 0.0 Å for Si and 0.7 Å for Ni", "bare_work_function_eV": 4.65}, "film": {"formula": "V", "space_group": "Im-3m", "lattice_lengths_A": [2.979, 2.979, 2.979], "face": "(110)", "cells_in_the_ending": 1, "outer_planes_before_relaxing": "V, V at 2.1 Å", "note": "The lattice lengths are the unstrained crystal's, and the bare levels the strained film's.", "bare_work_function_eV": 4.97}, "fit": "8 cells of V(110) on 4 of NiSi₂(111), with [3-31] along [1-21], in 50.0 Å² and 96 atoms; the film is strained by +2.6% and −2.9% in the plane and +0.3% along its normal", "values": {"work_of_separation_J_per_m2": 3.89, "shortest_distance_across_A": 2.36, "contact_potential_eV": 0.32}, "standard_errors": {}, "definitions": {"work_of_separation_J_per_m2": "The energy to part the interface into two relaxed slabs, with the film still strained.", "shortest_distance_across_A": "The shortest distance between an atom of the substrate and one of the film.", "contact_potential_eV": "The film's work function less the substrate's, on the bare faces that join."}, "search": ["the learned potential PET-MAD, with D3's dispersion, relaxed 32 placings, and has a work of separation of 4.33 J/m² for this one", "NiSi₂ ends, before relaxing and in one cell of its face, in Si, Ni at 0.8 Å, Si at 1.6 Å"], "other_endings": [], "bonding": "shortest distance across 2.36 Å (V–Si, the film's atom first); contacts within 1.17 times their covalent radii and 0.7 Å of both atoms' shortest: V–Si 30.0 per nm² at 2.36–2.99 Å, V–Ni 16.0 per nm² at 2.78–3.15 Å", "structure": {"cell_A": [[0.0, 6.582, 0.0], [-7.601, 0.0, 0.0], [0.0, 0.0, 36.0]], "symbols": "Si Ni Si Si Ni Si Si Ni Si Si Ni Si Si Ni Si Si Ni Si Si Ni Si Si Ni Si Si Ni Si Si Ni Si Si Ni Si Si Ni Si Si Ni Si Si Ni Si Si Ni Si Si Ni Si V V V V V V V V V V V V V V V V V V V V V V V V V V V V V V V V V V V V V V V V V V V V V V V V", "substrate_atoms": 48, "positions_from_the_learned_potential_A": [[-3.8, 2.2, 6.5], [-3.8, 0.0, 7.26], [-1.9, 1.1, 7.98], [-3.8, 0.0, 9.55], [-1.9, 1.1, 10.34], [-3.8, 2.2, 11.09], [-1.89, 1.09, 12.64], [-3.77, 2.2, 13.4], [-3.8, 6.58, 14.16], [-3.73, 2.19, 15.72], [-3.89, 6.57, 16.45], [-2.22, 1.18, 17.44], [-5.7, 5.49, 6.5], [-5.7, 3.3, 7.26], [-3.8, 4.39, 7.98], [-5.7, 3.29, 9.55], [-3.8, 4.39, 10.34], [-5.7, 5.49, 11.09], [-3.8, 4.4, 12.65], [-5.73, 5.5, 13.41], [-5.69, 3.28, 14.11], [-5.74, 5.49, 15.71], [-5.65, 3.23, 16.35], [-3.78, 4.28, 17.2], [-0.0, 2.2, 6.5], [-0.0, 0.0, 7.26], [-5.7, 1.1, 7.98], [-0.0, 0.0, 9.55], [-5.7, 1.1, 10.34], [-0.0, 2.2, 11.09], [-5.7, 1.1, 12.65], [-0.01, 2.17, 13.42], [-0.04, 0.0, 14.28], [-0.01, 2.18, 15.72], [-0.22, 0.05, 16.71], [-5.79, 1.06, 17.08], [-1.9, 5.49, 6.5], [-1.9, 3.3, 7.26], [-0.0, 4.39, 7.98], [-1.9, 3.29, 9.55], [-0.0, 4.39, 10.34], [-1.9, 5.49, 11.09], [-0.01, 4.38, 12.65], [-1.9, 5.48, 13.42], [-1.88, 3.31, 14.23], [-1.95, 5.5, 15.78], [-1.77, 3.33, 16.56], [-7.31, 4.46, 17.23], [-6.11, 1.75, 29.5], [-4.68, 1.34, 27.53], [-6.11, 1.75, 25.39], [-4.7, 1.37, 23.25], [-6.13, 1.77, 20.98], [-4.43, 1.38, 19.03], [-7.06, 4.22, 29.5], [-5.63, 3.81, 27.53], [-7.06, 4.22, 25.39], [-5.63, 3.8, 23.24], [-6.99, 4.18, 21.09], [-5.54, 3.85, 19.01], [-0.41, 0.1, 29.5], [-6.58, 6.27, 27.53], [-0.41, 0.1, 25.39], [-6.54, 6.26, 23.3], [-0.28, 0.01, 21.38], [-6.48, 6.24, 19.06], [-1.36, 2.57, 29.5], [-7.53, 2.16, 27.53], [-1.36, 2.57, 25.39], [-7.51, 2.16, 23.27], [-1.29, 2.6, 21.18], [-7.54, 2.27, 18.46], [-2.31, 5.04, 29.5], [-0.88, 4.63, 27.53], [-2.31, 5.04, 25.39], [-0.86, 4.6, 23.31], [-2.27, 5.06, 21.26], [-0.96, 4.72, 19.18], [-3.26, 0.92, 29.5], [-1.83, 0.51, 27.53], [-3.26, 0.93, 25.39], [-1.84, 0.53, 23.35], [-3.23, 0.99, 21.24], [-1.42, 0.58, 19.54], [-4.21, 3.39, 29.5], [-2.78, 2.98, 27.53], [-4.21, 3.4, 25.39], [-2.78, 2.99, 23.3], [-4.18, 3.43, 21.16], [-2.65, 3.1, 19.14], [-5.16, 5.86, 29.5], [-3.73, 5.45, 27.53], [-5.16, 5.86, 25.39], [-3.73, 5.46, 23.3], [-5.11, 5.9, 21.14], [-3.62, 5.64, 19.18]], "relaxed_positions_A": [[-3.8, 2.2, 6.5], [-3.8, 0.0, 7.26], [-1.9, 1.1, 7.98], [-3.8, 0.0, 9.55], [-1.9, 1.1, 10.34], [-3.8, 2.2, 11.09], [-1.89, 1.09, 12.65], [-3.76, 2.2, 13.43], [-3.81, 6.59, 14.21], [-3.71, 2.21, 15.77], [-3.89, 6.59, 16.5], [-2.14, 1.13, 17.46], [-5.7, 5.49, 6.5], [-5.7, 3.3, 7.26], [-3.8, 4.39, 7.98], [-5.7, 3.29, 9.55], [-3.8, 4.39, 10.34], [-5.7, 5.49, 11.09], [-3.81, 4.4, 12.67], [-5.74, 5.51, 13.43], [-5.7, 3.29, 14.15], [-5.75, 5.51, 15.74], [-5.64, 3.26, 16.4], [-3.77, 4.31, 17.28], [-0.0, 2.2, 6.5], [-0.0, 0.0, 7.26], [-5.7, 1.1, 7.98], [-0.0, 0.0, 9.55], [-5.7, 1.1, 10.34], [-0.0, 2.2, 11.09], [-5.69, 1.1, 12.66], [-0.0, 2.18, 13.41], [-0.05, 0.01, 14.28], [0.01, 2.2, 15.74], [-0.15, 0.06, 16.64], [-5.79, 1.09, 17.14], [-1.9, 5.49, 6.5], [-1.9, 3.3, 7.26], [-0.0, 4.39, 7.98], [-1.9, 3.29, 9.55], [-0.0, 4.39, 10.34], [-1.9, 5.49, 11.09], [-0.02, 4.38, 12.66], [-1.91, 5.48, 13.45], [-1.86, 3.31, 14.27], [-1.95, 5.51, 15.82], [-1.76, 3.33, 16.61], [-7.33, 4.45, 17.29], [-6.09, 1.85, 29.61], [-4.66, 1.44, 27.63], [-6.09, 1.85, 25.5], [-4.66, 1.46, 23.38], [-6.05, 1.9, 21.14], [-4.46, 1.49, 19.13], [-7.04, 4.32, 29.61], [-5.62, 3.91, 27.63], [-7.04, 4.32, 25.5], [-5.61, 3.89, 23.36], [-7.0, 4.29, 21.23], [-5.55, 3.88, 19.11], [-0.39, 0.2, 29.61], [-6.57, 6.37, 27.63], [-0.39, 0.2, 25.5], [-6.52, 6.39, 23.37], [-0.24, 0.13, 21.45], [-6.5, 6.32, 19.15], [-1.34, 2.67, 29.61], [-7.52, 2.26, 27.63], [-1.34, 2.67, 25.5], [-7.49, 2.28, 23.37], [-1.27, 2.7, 21.29], [-7.52, 2.28, 18.73], [-2.29, 5.14, 29.61], [-0.86, 4.73, 27.63], [-2.29, 5.14, 25.5], [-0.84, 4.69, 23.41], [-2.27, 5.14, 21.35], [-0.98, 4.8, 19.26], [-3.24, 1.02, 29.61], [-1.81, 0.61, 27.63], [-3.24, 1.03, 25.5], [-1.8, 0.62, 23.46], [-3.24, 1.08, 21.36], [-1.51, 0.65, 19.69], [-4.19, 3.49, 29.61], [-2.76, 3.08, 27.63], [-4.19, 3.5, 25.5], [-2.76, 3.08, 23.42], [-4.17, 3.52, 21.27], [-2.64, 3.13, 19.24], [-5.14, 5.96, 29.61], [-3.71, 5.55, 27.63], [-5.14, 5.96, 25.5], [-3.72, 5.55, 23.4], [-5.1, 5.97, 21.22], [-3.66, 5.72, 19.25]], "largest_force_eV_per_A": 0.05}, "run_times": ["structure search with the learned potential PET-MAD and D3 (96 atoms): 203 s on 16 vCPUs (AMD EPYC).", "r²SCAN+rVV10 relaxation of a slab in our DFT code, 3 runs (48 to 96 atoms): 41 to 251 s each on 16 vCPUs (AMD EPYC, Intel Xeon).", "r²SCAN+rVV10 single point of a slab in our DFT code, 3 runs (48 to 96 atoms): 27 to 155 s each on 16 vCPUs (AMD EPYC)."]}